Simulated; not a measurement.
{"formula": "Nb10Sn7", "space_group": "P-31m", "property": "optical response and colour of a metal", "method": {"name": "r²SCAN", "program": "dft", "known_error": "In our tests on 21 metals, its reflectance near 633 nm missed the measured one by 4 percentage points in the median, but by 19 to 28 in copper, TiN and AuAl₂, and in an earlier test by 38 in VN."}, "notes": ["The spectrum is that of independent particles, without local fields or spin–orbit coupling. The free electrons' damping isn't calculated, but taken as 0.1 eV. The transitions between bands are smeared by 0.1 eV, and their lifetimes, which would smooth peaks and dips, are left out.", "A reflectance is a flat surface's at normal incidence, and the colour is that of its mirror reflection in daylight. They and ε are means over polarisations. The film is free-standing and has that mean ε, and the sunlight is AM1.5G. The sphere is far smaller than the wavelength, and a value for a range is a mean over photon energy.", "The lowest plasmon is taken as the first energy at which ε₁ rises through zero with an ε₂ under 2, or under 5 if that zero is sharp. The strongest peak of energy loss can lie far higher. Over 8 eV ε₁ often grazes zero, so the plasmon can be many eV wide, and another zero could have counted. Its energy hasn't been tested against measurement."], "structure": {"cell": {"a": 8.264, "c": 5.643}, "sites": [["Nb", "2c", "1/3", "2/3", 0], ["Nb", "2d", "1/3", "2/3", 0.5], ["Nb", "6k", 0.2631, 0, 0.29], ["Sn", "1a", 0, 0, 0], ["Sn", "6k", 0.3901, 0, 0.7641]], "relaxed_in": "r²SCAN", "starting_structure": "a guess, made by putting other elements into another crystal's structure, and relaxing or resizing it with learned potentials"}, "values": {"unscreened_plasma_energy_of_free_electrons_eV": 2.66, "least_unscreened_plasma_energy_over_polarisations_eV": 2.58, "polarisation_of_plasmon_and_onset": "none, as they are those of the mean ε", "lowest_plasmon_eV": 17.99, "interband_onset_eV": null, "reflectance_percent": {"450 nm": 47, "550 nm": 50, "633 nm": 52, "650 nm": 53}, "permittivity_at_633_nm": {"ε1": 2.3, "ε2": 20}, "interband_ε2": {"0.5 eV": 83, "0.75 eV": 52, "1 eV": 40, "1.25 eV": 29, "1.5 eV": 24, "2 eV": 20, "3 eV": 15, "5 eV": 11}, "colour_CIELAB": {"L*": 76, "a*": 0, "b*": 3, "C*": 3}, "sunlight_absorbed_by_an_opaque_piece_percent": 44, "daylight_through_a_10_nm_film_percent": 24, "width_of_hyperbolic_range_eV": 0.0, "absorption_of_a_small_sphere_in_water_um2_per_um3": {"400 to 700 nm": 14, "700 to 1350 nm": 5.2}, "mean_interband_ε2_from_800_to_2500_nm": 42}, "ground_state": {"method": "r²SCAN", "program": "dft", "energy_above_hull_meV_per_atom": 70, "magnetic_order": "none"}, "notes_on_the_results": {"notes": ["The free electrons' plasma energy is 2.66 eV (2.6 across c and 2.8 along c). The mean ε₁ first rises through zero at 1.38 eV, but with an ε₂ of 26 that is too damped to count as a plasmon. The lowest zero that is sharp, or has little loss, is the plasmon at 17.99 eV.", "The mean ε₂ of the transitions between bands is already over 1 at 0.3 eV, the lowest energy that is looked at, so no onset is given. A clear window, in which it stays under 1 just above the plasmon, is looked for only where the plasmon lies under 5 eV.", "The absorption of a small sphere of it in water has no strong, clear peak between 0.5 and 5 eV, but rises to 45 μm² per μm³ by 5 eV. The sphere's plasmon needs ε₁ near −3.5 and a small ε₂.", "From 1.12 eV to 1.92 eV, ε₁ is negative for one polarisation and positive for another, and that is the widest of several such stretches. But to count as hyperbolic it has to be larger in size than ε₂ in both, and no such range is 0.05 eV wide. Within that stretch it comes nearest at 1.65 eV, where ε is 4.5 + 22i across c and −4.4 + 21i along c."]}, "run_times": {"this_property": ["r²SCAN single point with independent-particle optics (17 atoms, 216 k-points, 262 bands, k·p interpolation between the k-points): 4.6 min on 4 vCPUs (Intel Xeon)."]}}